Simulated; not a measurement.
{"formula": "SrZr2F11", "space_group": "Ibam", "property": "band gap", "method": {"name": "HSE06, without phonons or spin–orbit coupling", "program": "dft", "known_error": "In our tests HSE06 and r²SCAN disagreed on which magnets are half-metals, as on Co₂MnSi and Co₂FeSi, and we have no test of one spin's gap against measurement."}, "notes": ["HSE06 exaggerates a metal's splitting of the spins, and can make a half-metal of one that really has no such gap, or no moments.", "The calculation keeps the crystal's symmetry, so it could miss a gap that needs orbitals or charges to order, or atoms to pair.", "The remaining notes are on the crystal's structure and ground state.", "r²SCAN can give a metal moments that are too large, or that the real one lacks, and can choose the wrong order."], "caution": "The crystal's structure or ground state is in some doubt; see the notes after the results.", "structure": {"cell": {"a": 7.865, "b": 10.337, "c": 11.238}, "sites": [["Sr", "4a", 0, 0, 0.25], ["Zr", "8j", 0.1334, 0.3224, 0], ["F", "4d", 0.5, 0, 0], ["F", "8j", 0.1292, 0.7182, 0], ["F", "16k", 0.1036, 0.1874, 0.13], ["F", "16k", 0.241, 0.0813, 0.3728]], "relaxed_in": "r²SCAN", "starting_structure": "a calculated one from the Alexandria database"}, "values": {"band_gap_eV": 0.0, "gap_of_one_spin_eV": 8.48, "sizes_of_the_largest_moments_within_atomic_spheres_μB": {"F": 0.17}}, "ground_state": {"method": "r²SCAN", "program": "dft", "energy_above_hull_meV_per_atom": 96, "band_gap_eV": 0.0, "magnetic_order": "ferromagnetic", "kind_of_order_is_decided_in_this_method": false}, "notes_on_the_results": {"notes": ["The bands touch, cross or nearly do, so any gap is under 0.05 eV.", "The band edges aren't followed once the gap has closed, so how far the bands overlap or have crossed is unknown.", "It is a half-metal in HSE06: the majority spin has a gap of 8.48 eV, with the Fermi level about 0.5 eV above the gap's lower edge.", "In r²SCAN it is a half-metal too.", "The remaining notes are on the crystal's structure and ground state.", "The magnetic order is undecided, since a rougher run with opposed spins, which are slight within the atomic spheres, ended near or below parallel spins and wasn't followed up.", "The ground state's Fermi level lies about 0.1 eV below a gap of about 6.7 eV, with 2 holes between them for every 28 atoms. The crystal's carriers and moments are those of holes in its anions' p bands. A functional without exact exchange spreads such holes too far, and so can a hybrid on the same symmetric structure. A real crystal would probably trap them, on single anions or in bonds between two, and not be a magnetic metal."]}, "run_times": {"this_property": ["HSE06 single point with band energies (28 atoms, 45 k-points, bands at 12 k-points, spin-polarised): 90 s on 32 vCPUs (AMD EPYC)."]}}